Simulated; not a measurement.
{"formula": "Cs3KTl2H6", "space_group": "P-3m1", "property": "electric field gradients and quadrupole couplings", "method": {"name": "r²SCAN+rVV10", "program": "dft", "known_error": "In our tests on 74 crystals, 83 quadrupole couplings of various elements lay typically 10% from the measured ones, and within 25% four times in five, though small ones can be far off."}, "notes": ["The gradients are for atoms at rest. Vzz is the tensor's principal value of largest size. A coupling is the size of eQVzz/h, for the isotope's tabulated quadrupole moment Q (Stone, IAEA, INDC(NDS)-0833, 2021). A site's number counts its element's sites in the structure's order.", "Spin–orbit coupling is left out, which can move the gradients at and beside Tl. In our tests it moved some heavy elements' by next to nothing, and Bi's in Bi₂Se₃ by over half.", "We haven't compared a gradient at Tl with measurement, so the known error doesn't cover it.", "Our tests had no ²H.", "The remaining notes are on the crystal's structure and ground state.", "The gap in r²SCAN+rVV10 is typically 20 to 30% too narrow, by our tests."], "structure": {"cell": {"a": 6.472, "c": 8.128}, "sites": [["Cs", "1a", 0, 0, 0], ["Cs", "2d", "1/3", "2/3", 0.3327], ["K", "1b", 0, 0, 0.5], ["Tl", "2d", "1/3", "2/3", 0.841], ["H", "6i", 0.1886, 0.8114, 0.6925]], "relaxed_in": "r²SCAN+rVV10", "starting_structure": "a calculated one from the Alexandria database"}, "values": {"sites": {"Cs1": {"Vzz_1e21_V_per_m2": -0.71, "asymmetry": 0.0, "isotope": "133Cs", "quadrupole_coupling_size_MHz": 0.059, "highest_NQR_line_MHz": 0.013}, "Cs2": {"Vzz_1e21_V_per_m2": -1.77, "asymmetry": 0.0, "isotope": "133Cs", "quadrupole_coupling_size_MHz": 0.146, "highest_NQR_line_MHz": 0.031}, "K": {"Vzz_1e21_V_per_m2": -0.34, "asymmetry": 0.0, "Vzz_axis": "along c", "isotope": "39K", "quadrupole_coupling_size_MHz": 0.501, "highest_NQR_line_MHz": 0.25}, "Tl": {"Vzz_1e21_V_per_m2": -29.4, "asymmetry": 0.0}, "H": {"Vzz_1e21_V_per_m2": 0.38, "asymmetry": 0.07, "isotope": "2H", "quadrupole_coupling_size_MHz": 0.026, "highest_NQR_line_MHz": 0.02}}}, "ground_state": {"method": "r²SCAN+rVV10", "program": "dft", "energy_above_hull_meV_per_atom": 0, "magnetic_order": "none"}, "run_times": {"this_property": ["r²SCAN+rVV10 single point with electric field gradients (12 atoms, 144 k-points): 19 s on 4 vCPUs (Intel Xeon)."]}}